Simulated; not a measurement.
{"material": "amorphous Si₀.₇Nd₀.₃O₁.₈₅ on 4H-SiC", "family": "amorphous insulators on GaN and silicon carbide", "design": {"channel": "4H-SiC", "host": "Si", "guest": "Nd", "share": 0.3, "nitrogen": 0}, "what": "one cell of amorphous Si₀.₇Nd₀.₃O₁.₈₅", "formula": "Nd12O74Si28", "method": "Quenched from the melt with the learned potential PET-MAD, which also gave the vibrations, and relaxed with its cell in r²SCAN (our DFT code). The gap with vibrations is from one snapshot, so its difference from the gap at rest is noisy. A gap is at Γ. It passes over one filled level for every 20 anions, and up to as many empty ones that are spread over fewer than ten atoms. The optical permittivity is from r²SCAN in VASP.", "check_against_measurements": {"summary": "Barriers for holes were compared with 18 photoemission values from three groups, mostly of simple oxides on GaN. A change of insulator within one group's values was 0.63 eV off, against 1.03 eV for predicting no change, but among the metal oxides alone it was hardly better than predicting no change. Barriers for electrons failed the same check (1.6 eV off, no better than no change), and oxynitrides, the interface's own dipole and the other properties are unchecked.", "properties": {"barrier for holes": {"bar": "missed, with an error in a change of 0.63 eV, where 0.5 was allowed and predicting no change gives 1.03", "least_change_taken_as_resolved": "0.65 eV"}}, "failed": {"barrier for electrons": "an error in a change of 1.63 eV, against a bar of 0.50 and 1.60 for predicting no change"}}, "known_limit": "Against 12 measured cases on GaN and SiC, ten of this method's conduction edges were within about 0.8 eV, as often high as low. MgO's was about 3 eV too low, and that of an oxide of Al and Ti 1.5 eV too high. So a change in the barrier for electrons between insulators was no better than predicting none. Where our DFT code holds a lanthanide's 4f shell in the core, it uses pslibrary's PAW files with an added f projector. That projector was set by agreement with VASP, so a repeat in VASP isn't wholly independent.", "caveats": ["The learned potential treated Nd as La. DFT has Nd with its 4f shell in the core, so the edges leave out any 4f levels.", "By our own rule, a cell is partly crystallised if its cations' strongest Bragg peak is over half a perfect crystal's. Glassy ones have 0.15 to 0.4 of it, and some lie between.", "The hybrid's gaps of these glasses can miss those of real films by about 2 eV either way. Silica's is 9.9 eV against a measured 8.9 (Afanas'ev and Stesmans, 2000), and MgO's barriers on GaN are 2.3 eV for holes and 0.1 for electrons, against a measured 1.2 and 2.8 (Supardan and colleagues, 2019)."], "quench_ps": 14.1, "partly_crystallised": false, "density_g_cm3": 3.687, "optical_permittivity_zz": 2.686, "gap_ev": {"r2scan": 5.009, "hse06": 6.095, "dielectric_dependent_pbe0": 8.026, "dielectric_dependent_pbe0_with_vibrations": 7.956}, "cations": {"Nd": {"anions_around": 7.417, "median_bond_angstrom": 2.486}, "Si": {"anions_around": 4.0, "median_bond_angstrom": 1.631}}, "largest_force_left_ev_angstrom": 0.028, "structure_from_learned_potential": {"lattice_angstrom": [[11.96, 0.0, 0.0], [0.0, 11.96, 0.0], [0.0, 0.0, 11.96]], "sites_fractional": [["Nd", 0.4395, 0.3137, 0.4366], ["O", 0.9708, 0.3371, 0.7632], ["O", 0.0665, 0.7133, 0.1878], ["O", 0.61, 0.8197, 0.5628], ["O", 0.0806, 0.8853, 0.7015], ["O", 0.7544, 0.6143, 0.1576], ["Nd", 0.2845, 0.1524, 0.7477], ["Nd", 0.5568, 0.6334, 0.555], ["O", 0.1511, 0.4484, 0.599], ["Si", 0.9336, 0.0276, 0.2456], ["O", 0.2938, 0.2592, 0.5679], ["O", 0.9061, 0.7125, 0.3339], ["Si", 0.2286, 0.0307, 0.0513], ["Si", 0.8879, 0.6569, 0.8697], ["O", 0.5911, 0.5351, 0.0228], ["O", 0.5494, 0.2835, 0.645], ["O", 0.6658, 0.3389, 0.0076], ["Si", 0.1907, 0.8901, 0.4362], ["O", 0.8026, 0.2017, 0.9279], ["O", 0.6585, 0.0856, 0.3043], ["Si", 0.0993, 0.4394, 0.2513], ["Nd", 0.1338, 0.8003, 0.9352], ["O", 0.4556, 0.3704, 0.0581], ["O", 0.1071, 0.786, 0.3959], ["Nd", 0.676, 0.9392, 0.1423], ["Si", 0.3565, 0.7045, 0.7889], ["O", 0.4797, 0.993, 0.2542], ["O", 0.287, 0.9146, 0.3447], ["O", 0.4328, 0.7905, 0.2321], ["O", 0.1111, 0.5096, 0.3615], ["O", 0.7748, 0.9855, 0.8832], ["O", 0.5297, 0.9345, 0.9875], ["O", 0.8224, 0.8339, 0.4915], ["O", 0.2608, 0.3607, 0.7592], ["Si", 0.979, 0.2196, 0.7025], ["Si", 0.5519, 0.8172, 0.931], ["O", 0.3596, 0.4617, 0.5593], ["O", 0.7633, 0.3356, 0.6278], ["O", 0.2448, 0.8311, 0.5485], ["Si", 0.3724, 0.9107, 0.2399], ["Si", 0.1104, 0.2092, 0.1768], ["O", 0.97, 0.4283, 0.2017], ["Si", 0.7774, 0.1108, 0.8304], ["O", 0.6343, 0.4884, 0.7027], ["O", 0.1694, 0.5103, 0.1514], ["O", 0.0873, 0.1418, 0.6986], ["Si", 0.7841, 0.7585, 0.3799], ["Nd", 0.2264, 0.5991, 0.4875], ["O", 0.8758, 0.4071, 0.4469], ["O", 0.3104, 0.9474, 0.1257], ["Nd", 0.7695, 0.4897, 0.3101], ["Si", 0.1796, 0.8024, 0.6667], ["Si", 0.2682, 0.3803, 0.6235], ["Si", 0.7602, 0.8722, 0.8088], ["O", 0.4512, 0.0891, 0.6871], ["Si", 0.7177, 0.8929, 0.5599], ["O", 0.4714, 0.2102, 0.2389], ["O", 0.2717, 0.8152, 0.7725], ["Si", 0.6916, 0.6284, 0.0442], ["Si", 0.5207, 0.1109, 0.3135], ["Nd", 0.456, 0.1676, 0.0341], ["O", 0.1517, 0.3125, 0.2561], ["Si", 0.5806, 0.412, 0.0906], ["O", 0.2759, 0.6109, 0.8466], ["O", 0.9124, 0.4216, 0.9803], ["O", 0.6041, 0.4274, 0.4896], ["O", 0.4107, 0.6744, 0.6736], ["O", 0.8984, 0.5686, 0.7684], ["O", 0.4736, 0.2243, 0.8504], ["O", 0.6209, 0.4095, 0.2162], ["O", 0.4268, 0.6368, 0.4042], ["O", 0.119, 0.9957, 0.4698], ["O", 0.2962, 0.0761, 0.9437], ["O", 0.7243, 0.8407, 0.2947], ["O", 0.7815, 0.9113, 0.6814], ["O", 0.8719, 0.0512, 0.3684], ["Si", 0.0152, 0.7801, 0.2943], ["O", 0.0098, 0.6583, 0.9265], ["O", 0.2598, 0.669, 0.2807], ["Si", 0.7481, 0.0947, 0.4056], ["Si", 0.8401, 0.3027, 0.5168], ["O", 0.6499, 0.1329, 0.0753], ["O", 0.446, 0.7357, 0.8932], ["O", 0.0296, 0.1234, 0.2402], ["O", 0.2415, 0.6922, 0.0603], ["O", 0.7753, 0.6112, 0.9356], ["O", 0.9394, 0.2232, 0.5686], ["O", 0.7156, 0.0218, 0.5149], ["O", 0.8471, 0.0234, 0.1463], ["O", 0.637, 0.8202, 0.8232], ["O", 0.4316, 0.5776, 0.1825], ["O", 0.7152, 0.6487, 0.4167], ["Nd", 0.0974, 0.5024, 0.7762], ["Si", 0.1825, 0.6459, 0.1712], ["O", 0.045, 0.2679, 0.0727], ["O", 0.8825, 0.1261, 0.7462], ["O", 0.1172, 0.964, 0.022], ["O", 0.8316, 0.2764, 0.1329], ["Si", 0.9389, 0.3525, 0.089], ["O", 0.7578, 0.2238, 0.441], ["Si", 0.5345, 0.1795, 0.7375], ["Nd", 0.7895, 0.4163, 0.8305], ["Si", 0.6342, 0.3869, 0.6151], ["Nd", 0.3737, 0.5436, 0.0086], ["O", 0.6627, 0.1401, 0.768], ["O", 0.2188, 0.1431, 0.1309], ["O", 0.628, 0.7495, 0.0271], ["O", 0.1419, 0.6734, 0.6593], ["Nd", 0.9745, 0.9988, 0.5838], ["O", 0.9949, 0.9071, 0.2595], ["O", 0.4935, 0.1356, 0.4406], ["Si", 0.738, 0.228, 0.0468], ["Si", 0.3995, 0.6654, 0.2764], ["O", 0.8593, 0.7879, 0.8432]]}, "structure_after_r2scan": {"lattice_angstrom": [[11.691, -0.31, -0.109], [-0.31, 12.107, 0.261], [-0.109, 0.261, 11.794]], "sites_fractional": [["Nd", 0.4334, 0.2981, 0.4469], ["O", 0.9762, 0.3374, 0.7599], ["O", 0.0635, 0.7173, 0.1858], ["O", 0.6165, 0.7929, 0.5849], ["O", 0.0897, 0.8816, 0.7129], ["O", 0.7741, 0.611, 0.1556], ["Nd", 0.2781, 0.1701, 0.7607], ["Nd", 0.5508, 0.615, 0.5605], ["O", 0.1576, 0.4602, 0.6013], ["Si", 0.9262, 0.0246, 0.2484], ["O", 0.283, 0.268, 0.5715], ["O", 0.8995, 0.7115, 0.3349], ["Si", 0.2123, 0.0376, 0.0511], ["Si", 0.8987, 0.6566, 0.8665], ["O", 0.5933, 0.542, 0.0216], ["O", 0.5497, 0.269, 0.6363], ["O", 0.6654, 0.3454, 0.9965], ["Si", 0.1889, 0.8927, 0.4387], ["O", 0.7874, 0.2051, 0.9152], ["O", 0.6458, 0.0786, 0.3059], ["Si", 0.1092, 0.4395, 0.2522], ["Nd", 0.1321, 0.8175, 0.9333], ["O", 0.4527, 0.3792, 0.0555], ["O", 0.1089, 0.7843, 0.3952], ["Nd", 0.6554, 0.9428, 0.1476], ["Si", 0.3579, 0.6894, 0.793], ["O", 0.4563, 0.0241, 0.2201], ["O", 0.2857, 0.9266, 0.3458], ["O", 0.4389, 0.8168, 0.2372], ["O", 0.1257, 0.505, 0.3633], ["O", 0.7844, 0.9831, 0.8859], ["O", 0.5289, 0.9177, 0.9872], ["O", 0.8224, 0.8282, 0.4924], ["O", 0.265, 0.3637, 0.7617], ["Si", 0.98, 0.222, 0.702], ["Si", 0.5608, 0.8078, 0.9323], ["O", 0.3701, 0.4653, 0.5535], ["O", 0.7697, 0.3307, 0.6229], ["O", 0.2481, 0.8356, 0.5528], ["Si", 0.359, 0.922, 0.2325], ["Si", 0.1123, 0.2114, 0.1813], ["O", 0.9784, 0.4234, 0.1982], ["Si", 0.7711, 0.106, 0.8268], ["O", 0.6376, 0.4727, 0.6963], ["O", 0.1785, 0.5208, 0.1513], ["O", 0.0853, 0.1414, 0.7081], ["Si", 0.7776, 0.7554, 0.3817], ["Nd", 0.2319, 0.6092, 0.4893], ["O", 0.877, 0.3971, 0.431], ["O", 0.2776, 0.9358, 0.1209], ["Nd", 0.7623, 0.4981, 0.3164], ["Si", 0.1826, 0.7988, 0.6717], ["Si", 0.2714, 0.3892, 0.6241], ["Si", 0.7729, 0.8712, 0.8137], ["O", 0.4264, 0.0878, 0.6916], ["Si", 0.72, 0.877, 0.5661], ["O", 0.4745, 0.2308, 0.2489], ["O", 0.275, 0.7988, 0.7829], ["Si", 0.705, 0.6295, 0.043], ["Si", 0.5104, 0.1173, 0.3106], ["Nd", 0.4472, 0.1868, 0.0431], ["O", 0.1622, 0.3149, 0.2563], ["Si", 0.5864, 0.416, 0.0822], ["O", 0.2801, 0.5894, 0.8531], ["O", 0.9265, 0.4237, 0.9707], ["O", 0.605, 0.4178, 0.4803], ["O", 0.4035, 0.6661, 0.6728], ["O", 0.9037, 0.5739, 0.7628], ["O", 0.483, 0.2201, 0.8509], ["O", 0.6336, 0.4068, 0.2073], ["O", 0.4254, 0.6598, 0.4138], ["O", 0.1126, 0.9899, 0.4707], ["O", 0.2936, 0.0902, 0.9514], ["O", 0.7132, 0.834, 0.2938], ["O", 0.7982, 0.9079, 0.682], ["O", 0.865, 0.042, 0.3729], ["Si", 0.0124, 0.7812, 0.292], ["O", 0.0256, 0.6587, 0.9206], ["O", 0.2631, 0.6836, 0.2772], ["Si", 0.7402, 0.0815, 0.4092], ["Si", 0.8424, 0.2947, 0.5098], ["O", 0.6361, 0.1382, 0.0736], ["O", 0.4553, 0.7177, 0.8966], ["O", 0.0238, 0.1259, 0.2451], ["O", 0.2425, 0.7049, 0.0531], ["O", 0.7824, 0.6065, 0.9313], ["O", 0.9485, 0.2251, 0.5641], ["O", 0.7, 0.0016, 0.515], ["O", 0.8344, 0.0226, 0.1487], ["O", 0.6449, 0.8177, 0.8227], ["O", 0.4494, 0.6058, 0.1932], ["O", 0.706, 0.6431, 0.422], ["Nd", 0.1023, 0.5072, 0.7774], ["Si", 0.1823, 0.6568, 0.1668], ["O", 0.0521, 0.2706, 0.0707], ["O", 0.8764, 0.1291, 0.7414], ["O", 0.0961, 0.9815, 0.0051], ["O", 0.8336, 0.2724, 0.1214], ["Si", 0.9459, 0.3527, 0.0841], ["O", 0.7535, 0.207, 0.4482], ["Si", 0.5277, 0.1667, 0.7373], ["Nd", 0.7978, 0.4166, 0.8215], ["Si", 0.6383, 0.3756, 0.6079], ["Nd", 0.3764, 0.5547, 0.0265], ["O", 0.6518, 0.1126, 0.7592], ["O", 0.2175, 0.141, 0.1394], ["O", 0.6468, 0.7501, 0.0303], ["O", 0.1381, 0.6725, 0.6572], ["Nd", 0.982, 0.0023, 0.5981], ["O", 0.9916, 0.9082, 0.2574], ["O", 0.4727, 0.1177, 0.4382], ["Si", 0.731, 0.2312, 0.0378], ["Si", 0.4059, 0.6879, 0.2814], ["O", 0.8734, 0.7896, 0.8511]]}, "run_times": ["r²SCAN and HSE06 on the channel's crystal in our DFT code (8 atoms): 8 s on 16 vCPUs (Intel Xeon).", "melt, quench and vibrations of the glass with PET-MAD, 6 runs (114 atoms): 889 to 2,690 s each on 4 vCPUs (AMD EPYC, Intel Xeon).", "r²SCAN relaxation of the glass in our DFT code, 6 runs (114 atoms): 213 to 522 s each on 16 vCPUs (AMD EPYC, Intel Xeon).", "levels of the glass in our DFT code, once with HSE06 and twice with dielectric-dependent PBE0, 6 runs (114 atoms): 243 to 444 s each on 16 vCPUs (AMD EPYC, Intel Xeon).", "melt and quench of the insulator on the channel with PET-MAD, 10 runs (277 atoms): 1,425 to 2,249 s each on 16 vCPUs (AMD EPYC).", "r²SCAN relaxation of the stack in our DFT code, 10 runs (373 atoms): 254 to 602 s each on 16 vCPUs (Intel Xeon)."]}